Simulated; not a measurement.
{"formula": "Ti5C4O", "space_group": "Immm", "property": "orbital make-up of the electronic states", "method": {"name": "r²SCAN, with Löwdin's projections of the states", "program": "our DFT code", "known_error": "In our tests on 61 crystals, our DFT code and VASP agreed within 0.05 eV on a centre and 1 point on a share nine times in ten, but another choice of orbitals often changes a share by 10 to 60% of itself, and typically moves a centre by 0.1 eV, or by 0.3 for an early metal's d and 0.7 for a metal's p."}, "notes": ["Our DFT code projects the states on free atoms' orbitals, made orthogonal by Löwdin's method, and our own script averages over energy, so counts and shares are approximate.", "A shell's centre is the mean energy of the middle 80% of its filled states, over all its element's atoms, and its marks are the means around their 10% and 90% points. Its count includes its share of the bonds, so a formally empty shell has one too.", "What a shell has below the lowest energy that is counted, as in the 2s bands of N, O and F, is left out, so its count can be short.", "Energies are from the Fermi level, and states are counted down to −12 eV. A shell may have gaps between its marks, so its centre is a mean and needn't be a level. Weight in a distant band can pull a mark far out, and the centre too.", "Densities of states are of both spins, and are converged to about 5%, except beside narrow peaks and in dips. Those at the Fermi level are averaged over about 0.1 eV, so beside a steep edge they take in its tail.", "The rest of the states lies in shells that aren't named, such as most elements' outer s, or in no orbital, as between the atoms. Most metals' empty p shells aren't projected on, so their neighbours' counts and shares take in part of that weight."], "values": {"filled_shells": {"Ti 3d": {"electrons_per_atom": 2.7, "centre_eV": -3.74, "lower_mark_eV": -8.7, "upper_mark_eV": -1.2}, "C 2p": {"electrons_per_atom": 3.4, "centre_eV": -3.66, "lower_mark_eV": -5.4, "upper_mark_eV": -2.1}, "O 2p": {"electrons_per_atom": 5.0, "centre_eV": -6.79, "lower_mark_eV": -7.5, "upper_mark_eV": -4.7}}, "states_at_the_fermi_level_per_eV_per_atom": 0.26, "mean_states_per_eV_per_atom_in_ranges_from_the_fermi_level": {"−1.5 to 0 eV": 0.15, "−0.3 to 0 eV": 0.2, "0 to 0.3 eV": 0.31, "0 to 1.5 eV": 0.54}, "shares_at_the_fermi_level_percent": {"Ti 3d": 82, "C 2p": 13, "O 2p": 3, "the rest": 2}, "states_at_the_fermi_level_per_eV_per_atom_of_its_element": {"Ti 3d": 0.43, "C 2p": 0.084, "O 2p": 0.065}}, "structure": {"cell": {"a": 3.054, "b": 4.308, "c": 15.296}, "sites": [["Ti", "2a", 0, 0, 0], ["Ti", "4i", 0, 0, 0.1993], ["Ti", "4i", 0, 0, 0.3927], ["C", "4j", 0.5, 0, 0.0981], ["C", "4j", 0.5, 0, 0.3019], ["O", "2d", 0.5, 0, 0.5]], "relaxed_in": "r²SCAN", "starting_structure": "a calculated one from the Alexandria database"}, "ground_state": {"method": "r²SCAN", "program": "our DFT code", "energy_above_hull_meV_per_atom": 9, "magnetic_order": "none"}, "notes_on_the_results": {"notes": ["Within 1.5 eV of the Fermi level the density of states, per eV and atom and averaged over about 0.1 eV, is highest (0.74) at +1.40 eV. Within 1.5 eV of the Fermi level it is lowest (0.10) at −1.25 eV."]}, "run_times": {"this_property": ["Our DFT code, r²SCAN single point with density of states (10 atoms, 12×12×12 k-mesh, 22×22×22 k-mesh for the density of states): 48 s on 16 vCPUs (AMD EPYC)."]}}